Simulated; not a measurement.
{"material": "amorphous Zr₃₅Al₂₇Ti₂₁Si₁₇ oxide", "family": "optical oxide films and glasses", "design": {"base": "Zr", "second": "Al", "second_percent": 27, "third": "Si", "third_percent": 17, "fourth": "Ti", "fourth_percent": 21}, "nominal_atomic_percent": {"Al": 9.42, "O": 65.1, "Si": 5.93, "Ti": 7.33, "Zr": 12.22}, "method": "The learned potential PET-MAD-S 1.6 cooled 6 melts of about 101 atoms (starting temperature 3400 to 4100 K) at 75 to 90 K/ps, with its pressure corrected to DFT's, to 45% of their starting temperature, and then to 300 K in a few ps. r²SCAN+rVV10 then relaxed each glass's atoms and volume at 0 K. Springs kept the hot anions from pairing. So fast a quench leaves more disorder than a real glass has, and the composition may really crystallise or unmix. VASP then calculated the cells in r²SCAN+rVV10 at one k-point, without spin. A cell counts as relaxed if no force is over 0.15 eV/Å. A learned potential proposes how the ions follow a strain or a field, and directions in which it slides are pinned. That can leave one cell's modulus a fifth too high. The moduli are Voigt's averages, an upper bound. Neighbours are counted within 1.32 times the cation's usual distance to its three nearest anions, and their means are over the cations. The mean bond length averages each kind of bond's median. The formation energy is from the elements' crystals and molecules, whose runs had their own cutoff and k-meshes, with no correction. The electrons' responses are plain r²SCAN's. The spectrum is of independent electrons on a finer mesh, with the empty bands raised by HSE06's shift. Tauc's line is fitted where α is 30,000 to 200,000 per cm, and no gap is given where it ends well below the cells' lowest transitions. The index is at 633 nm, from ε∞ in a finite field, with that spectrum's dispersion.", "check_against_measurements": {"summary": "Against measurements on dense films and bulk glasses of oxides and oxynitrides, this method's mean error, and its root-mean-square error in a change, were: density 1% low and 5% (45 cases); Young's modulus 18% low and 21% (29 cases); index 1% high and 3% (34 cases); dielectric constant κ 3% low and 37% (76 cases); Tauc gap 13% low and 23% (31 cases, and 1 with no value). Over amorphous materials of all sorts, they were 1% high and 2% for 50 bond lengths, and 1% high and 13% for 53 coordination numbers. No formation energy or thermal conductivity was compared.", "properties": {"density": {"bar": "met", "least_change_taken_as_resolved": "12%"}, "Young's modulus": {"bar": "missed, with an error in a change of 21% (23% among films), against a bar of 11% and 64% for predicting no change", "least_change_taken_as_resolved": "26%"}, "refractive index": {"bar": "missed, with an error in a change of 4.1% among films, against a bar of 3.5% and 19% for predicting no change", "least_change_taken_as_resolved": "7%"}, "dielectric constant κ": {"bar": "missed, with an error in a change of 37% (45% among films), against a bar of 15% and 90% for predicting no change", "least_change_taken_as_resolved": "57%"}, "Tauc gap": {"bar": "missed, with an error in a change of 23%, against a bar of 9% and 39% for predicting no change", "least_change_taken_as_resolved": "26%"}, "mean bond length": {"bar": "missed, with an error in a change of 2.7% among films, against a bar of 2% and 22% for predicting no change", "least_change_taken_as_resolved": "4%"}, "mean coordination number": {"bar": "missed, with an error in a change of 13% (15% among films), against a bar of 10% and 69% for predicting no change", "least_change_taken_as_resolved": "17%"}}}, "known_limit": "In the comparison with measurements, five of nine films with much La or Zr had a calculated κ of 1.6 to 1.8 times the measured one, though two of LaLuO₃ had a third too little. So a rise in κ that comes from adding either may not be real.", "density_g_per_cm3": {"mean": 4.007, "standard_error": 0.026, "cells": 6}, "youngs_modulus_gpa": {"mean": 117.351, "standard_error": 6.669, "cells": 5}, "refractive_index": {"mean": 1.981, "standard_error": 0.006, "cells": 4}, "static_dielectric_constant": {"mean": 14.944, "standard_error": 0.469, "cells": 4}, "tauc_gap_ev": {"mean": 4.509, "standard_error": 0.045, "cells": 4}, "mean_coordination": {"mean": 5.259, "standard_error": 0.053, "cells": 6}, "mean_bond_length_angstrom": {"mean": 1.943, "standard_error": 0.004, "cells": 6}, "formation_energy_ev_per_atom": {"mean": -3.327, "standard_error": 0.004, "cells": 6}, "reuss_lower_bound_on_youngs_modulus_gpa": 106.62, "neighbours": {"Al": {"O": {"number": 4.569, "median_distance_angstrom": 1.801}}, "O": {"Al": {"number": 0.671, "median_distance_angstrom": 1.801}, "Si": {"number": 0.372, "median_distance_angstrom": 1.633}, "Ti": {"number": 0.582, "median_distance_angstrom": 1.929}, "Zr": {"number": 1.197, "median_distance_angstrom": 2.126}}, "Si": {"O": {"number": 4.083, "median_distance_angstrom": 1.633}}, "Ti": {"O": {"number": 5.227, "median_distance_angstrom": 1.929}}, "Zr": {"O": {"number": 6.392, "median_distance_angstrom": 2.126}}}, "spectrum": {"note": "Near and below the gap it includes the defect states that so fast a quench leaves.", "photon_energy_ev": [3.5, 4.0, 4.5, 5.0, 5.5, 6.0, 6.5, 7.0, 7.5], "epsilon_2": [0.0, 0.0, 0.03, 0.316, 1.202, 1.827, 2.563, 3.143, 3.631]}, "notes_on_the_results": {"remarks": ["Cell 2 gave no elastic constants. They came out unstable, which this method's noise can cause.", "HSE06's highest filled and lowest empty levels at Γ, which may be a defect's, lie 4.62, 4.39, 4.30, 4.78 eV apart in the cells. It puts the six levels on each side of the gap 1.26 eV further apart, on average, than r²SCAN does.", "Tauc's line is fitted to the cells' mean r²SCAN spectrum of independent electrons, raised by that much, where α is 30,000 to 200,000 cm⁻¹. α first reaches 10,000 cm⁻¹ at 4.70 eV and 100,000 cm⁻¹ at 5.35 eV.", "The cells' own indices are 1.987, 1.991, 1.981, 1.963, and those cells' mean density is 4.042 g/cm³."]}, "run_times": ["melt and quench on the learned potential PET-MAD-S 1.6 (with VASP's single points, to correct its pressure), 6 runs (98 to 103 atoms): 4,514 to 8,905 s each on 4 vCPUs (AMD EPYC, Intel Xeon).", "r²SCAN+rVV10 relaxation in VASP, 6 runs (98 to 103 atoms): 299 to 785 s each on 16 vCPUs (AMD EPYC, Intel Xeon).", "r²SCAN response to a field in VASP, 4 runs (98 to 103 atoms): 1,020 to 2,819 s each on 16 vCPUs (AMD EPYC, Intel Xeon).", "r²SCAN+rVV10 force constants in VASP, 4 runs (98 to 103 atoms): 496 to 1,203 s each on 16 vCPUs (AMD EPYC).", "r²SCAN+rVV10 elastic constants in VASP, 5 runs (100 to 103 atoms): 796 to 1,546 s each on 16 vCPUs (AMD EPYC, Intel Xeon).", "HSE06 levels in VASP, 4 runs (98 to 103 atoms): 171 to 316 s each on 16 vCPUs (AMD EPYC, Intel Xeon).", "r²SCAN optical spectrum in VASP, 4 runs (98 to 103 atoms): 621 to 1,185 s each on 16 vCPUs (AMD EPYC, Intel Xeon).", "r²SCAN+rVV10 elastic constants in VASP, with no result: 900 s on 16 vCPUs (Intel Xeon)."]}